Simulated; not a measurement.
{"formula": "CaCr2As2", "space_group": "I4/mmm", "property": "orbital make-up of the electronic states", "method": {"name": "r²SCAN, with Löwdin's projections of the states", "program": "our DFT code", "known_error": "In our tests on 61 crystals, our DFT code and VASP agreed within 0.05 eV on a centre and 1 point on a share nine times in ten, but another choice of orbitals often changes a share by 10 to 60% of itself, and typically moves a centre by 0.1 eV, or by 0.3 for an early metal's d and 0.7 for a metal's p."}, "notes": ["Our DFT code projects the states on free atoms' orbitals, made orthogonal by Löwdin's method, and our own script averages over energy, so counts and shares are approximate.", "A shell's centre is the mean energy of the middle 80% of its filled states, over all its element's atoms, and its marks are the means around their 10% and 90% points. Its count includes its share of the bonds, so a formally empty shell has one too.", "Energies are from the Fermi level, and states are counted down to −17 eV. A shell may have gaps between its marks, so its centre is a mean and needn't be a level. Weight in a distant band can pull a mark far out, and the centre too.", "Densities of states are of both spins, and are converged to about 5%, except beside narrow peaks and in dips. Those at the Fermi level are averaged over about 0.1 eV, so beside a steep edge they take in its tail.", "The rest of the states lies in shells that aren't named, such as most elements' outer s, or in no orbital, as between the atoms. Most metals' empty p shells aren't projected on, so their neighbours' counts and shares take in part of that weight.", "The empty d shell of Ca is projected on for the shares, and not for the counts.", "The d shell of Ca is wide enough to take in part of the neighbours' states, so its weight at the Fermi level can be too high.", "The remaining notes are on the crystal's structure and ground state.", "r²SCAN puts the magnetic metals Cr, Fe and Co too low in energy beside many of their compounds, so one that has been made can seem unstable, most of all where that element is among its competing phases.", "r²SCAN can give a metal moments that are too large, or that the real one lacks, and can choose the wrong order.", "r²SCAN's large moments on Cr made several metals' volumes over 5% too large in our tests."], "structure": {"cell": {"a": 4.016, "c": 12.034}, "sites": [["Ca", "2a", 0, 0, 0], ["Cr", "4d", 0, 0.5, 0.25], ["As", "4e", 0, 0, 0.3748]], "relaxed_in": "r²SCAN", "starting_structure": "a calculated one from the Open Quantum Materials Database"}, "values": {"filled_shells": {"Cr 3d": {"electrons_per_atom": 5.1, "centre_eV": -2.0, "lower_mark_eV": -4.2, "upper_mark_eV": -0.5}, "As 4s": {"electrons_per_atom": 1.7, "centre_eV": -11.42, "lower_mark_eV": -12.2, "upper_mark_eV": -6.8}, "As 4p": {"electrons_per_atom": 4.2, "centre_eV": -3.48, "lower_mark_eV": -5.1, "upper_mark_eV": -1.1}}, "states_at_the_fermi_level_per_eV_per_atom": 0.48, "mean_states_per_eV_per_atom_in_ranges_from_the_fermi_level": {"−1.5 to 0 eV": 0.73, "−0.3 to 0 eV": 0.53, "0 to 0.3 eV": 0.42, "0 to 1.5 eV": 0.44}, "shares_at_the_fermi_level_percent": {"Cr 3d": 62, "As 4p": 25, "Ca 3d": 5, "As 4s": 2, "the rest": 5}, "states_at_the_fermi_level_per_eV_per_atom_of_its_element": {"Ca 3d": 0.12, "Cr 3d": 0.75, "As 4s": 0.029, "As 4p": 0.31}}, "ground_state": {"method": "r²SCAN", "program": "our DFT code", "energy_above_hull_meV_per_atom": 36, "magnetic_order": "antiferromagnetic"}, "notes_on_the_results": {"notes": ["Within 1.5 eV of the Fermi level the density of states, per eV and atom and averaged over about 0.1 eV, is highest (1.33) at the lower end of that range. Within 1.5 eV of the Fermi level it is lowest (0.20) at +1.10 eV."]}, "run_times": {"this_property": ["Our DFT code, r²SCAN single point with density of states, 2 runs (10 atoms, 243 k-points, 1,536-point k-mesh for the density of states, spin-polarised): 13 to 29 s each on 16 vCPUs.", "Of these, the runs added for the analysis of the shells (methods run: r²SCAN) used 7.7 vCPU-minutes.", "Of these, the runs added for the analysis of the Fermi level (methods run: r²SCAN) used 3.5 vCPU-minutes.", "A calculation may also rest on runs that weren't added for it."]}}